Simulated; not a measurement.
{"formula": "Ba2NF", "space_group": "R3m", "property": "effective masses", "method": {"name": "r²SCAN without spin–orbit coupling or phonons, as the bare bands' conductivity masses, averaged over each edge's carriers at 300 K", "program": "The DFT code and BoltzTraP2 26.3.1", "known_error": "We have no test on bands as narrow as its holes', whose masses depend strongly on the functional, and whose real carriers often hop as small polarons, while in our tests the electrons' masses of 12 semiconductors were 8% off HSE06's."}, "notes": ["A carrier's mass is the harmonic mean over directions.", "The distance to the next band is the least at one k-point, among the states within 0.1 eV of the edge.", "Values are capped at 50 mₑ. A heavier mass is only rough, and the interpolation's noise can make it far too light.", "Coordinates of k are in the reciprocal axes of the conventional cell.", "The remaining notes are on the crystal's structure and ground state.", "The gap in r²SCAN is typically 20 to 30% too narrow, by our tests."], "values": {"electron_mass_mₑ": 0.73, "electron_masses_by_direction_mₑ": {"in the ab plane": 0.68, "along c": 0.84}, "electron_density_of_states_mass_mₑ": 1.6, "effective_density_of_conduction_states_at_300_K_per_cm3": 5.2e+19, "conduction_bottom_at": "zone-boundary point k = (0, 0.5, 1)", "distance_to_the_next_conduction_band_eV": 2.11, "hole_mass_mₑ": 8.7, "hole_masses_by_direction_mₑ": {"in the ab plane": 6.0, "along c": "over 50"}, "hole_density_of_states_mass_mₑ": 15, "effective_density_of_valence_states_at_300_K_per_cm3": 1.5e+21, "valence_top_at": "near k = (0.33, 0.35, 0.5)", "distance_to_the_next_valence_band_eV": 0.01}, "structure": {"cell": {"a": 3.907, "c": 20.638}, "sites": [["Ba", "3a", 0, 0, 0], ["Ba", "3a", 0, 0, 0.185], ["N", "3a", 0, 0, 0.5924], ["F", "3a", 0, 0, 0.7609]], "relaxed_in": "r²SCAN", "starting_structure": "a calculated one from the Alexandria database"}, "ground_state": {"method": "r²SCAN", "program": "dft", "energy_above_hull_meV_per_atom": 20, "magnetic_order": "none"}, "notes_on_the_results": {"notes": ["Holes, whose edge lies at a point near k = (0.33, 0.35, 0.5): 6.02 mₑ in the ab plane and 81 along c, with a harmonic mean of 8.70. Their density-of-states mass, with all bands and valleys, is 15.1 mₑ. At the edge's own wavevector, the next band lies 0.15 eV lower. Among the states within 0.1 eV of the edge, that vertical distance falls to about 0.01 eV.", "The remaining notes are on the crystal's structure and ground state.", "The crystal's relaxation began in space group Cm with 4 atoms in the primitive cell, and ended within 0.03 Å of the higher symmetry of space group R3m.", "The crystal lies 20 meV per atom above another structure of this formula, one from the Materials Project in space group R-3m."]}, "run_times": {"this_property": ["r²SCAN single point with band energies, 6 runs (4 atoms, 96 k-points): from 6 s (bands at 1 k-point) to 15 s (bands at 320 k-points) on 4 vCPUs (AMD EPYC), summing to 70 s.", "BoltzTraP2, band interpolation and Boltzmann transport (4 atoms, 4 bands, 686 irreducible k-points): 13 s on 4 vCPUs (AMD EPYC).", "Together these used 5.5 vCPU-minutes."]}}